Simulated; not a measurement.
{"formula": "Na2MgZrTe4", "space_group": "P2/m", "property": "refractive index and optical absorption", "method": {"name": "r²SCAN+rVV10 by independent particles, moved to HSE06's gap, without excitons, local fields, phonons or spin–orbit coupling", "program": "dft", "known_error": "In our test on PbTe, whose gap spin–orbit coupling nearly closes, this method falsely made it a solar cell of 28% efficiency."}, "notes": ["If p, d or f levels of Te form a band edge, spin–orbit coupling mixes them, which can brighten a weak or forbidden transition, though not one that parity forbids, and can shrink the spread between polarisations.", "The remaining notes are on the crystal's structure and ground state.", "The ground state's two gaps alone don't show whether spin–orbit coupling has inverted the bands.", "With spin–orbit coupling a gap in r²SCAN+rVV10 is usually too narrow, unless the bands are inverted, so it needn't be nearer the real one than the gap without."], "caution": "Some of these results are doubtful; see the notes after them.", "structure": {"cell": {"a": 7.351, "b": 4.21, "c": 7.773, "beta": 108.24}, "sites": [["Na", "1a", 0, 0, 0], ["Na", "1e", 0.5, 0.5, 0], ["Mg", "1f", 0, 0.5, 0.5], ["Zr", "1g", 0.5, 0, 0.5], ["Te", "2m", 0.2436, 0, 0.7202], ["Te", "2n", 0.2639, 0.5, 0.2742]], "relaxed_in": "r²SCAN+rVV10", "starting_structure": "a calculated one from the Alexandria database"}, "values": {"refractive_index_at_long_wavelengths": 3.14, "electronic_permittivity": 9.89, "refractive_index_at_589_nm": 3.9, "refractive_index_at_589_nm_by_polarisation": {"at 47° from a": 3.06, "along b": 4.16, "at 29° from c": 4.36}, "birefringence_at_long_wavelengths": 0.722, "birefringence_at_589_nm": 1.303, "abbe_number": null, "onset_of_direct_absorption_at_1_per_μm_eV": 0.7, "onset_above_band_gap_eV": 0.03, "onset_of_direct_absorption_at_10_per_μm_eV": 1.88, "direct_absorption_at_589_nm_per_μm": 28, "efficiency_of_an_ideal_solar_cell_0.5_μm_thick_by_direct_absorption_percent": 20.8}, "ground_state": {"method": "r²SCAN+rVV10", "program": "dft", "energy_above_hull_meV_per_atom": 12, "magnetic_order": "none"}, "notes_on_the_results": {"notes": ["Spin–orbit coupling takes much of HSE06's gap, so this spectrum, which lacks it, may be far from the real one.", "Every transition is moved up by 0.31 eV, which makes the least direct gap 0.67 eV, as in HSE06. That is also its band gap.", "The transition across r²SCAN+rVV10's least direct gap, at Γ, is weak: its Kane energy 2|p|²/m is 0.61 eV, as a mean over polarisations. That is summed over the 2 transitions within about 0.03 eV of the lowest. The first transition at that point whose mean Kane energy is 1 eV or more lies 1.06 eV higher.", "Some polarisation reaches 1 per μm at 0.68 eV, and at 1.18 eV all of them do, a spread of 0.50 eV. The first polarisation lies along b and the last at 13° from c, 90° apart.", "Up to 8 eV, the mean ε₂, smoothed by 0.1 eV, has peaks of 4.0 at 1.0 eV, 11 at 2.3 eV and 11 at 5.8 eV.", "Light of 589 nm lies above the direct gap, so the index there is the real part of a complex one, which we haven't tested and which can change fast with the wavelength. The mean index doesn't rise from 656 nm to 486, where it is 3.96 and 2.62, so it has no Abbe number.", "Sunlight (AM1.5G) offers 61.1 mA/cm² above the band gap of 0.67 eV, of which a film 500 nm thick on a mirror, with no reflection at its front, absorbs 56.7. With only the radiative loss of a perfect absorber with that gap, a film's efficiency would be 20.8%.", "Spin–orbit coupling, which is left out, narrows the least direct gap by 0.31 eV, and may move the onsets by as much. A solar cell's efficiency could be far from this one.", "The onsets share the error of HSE06's gap. In our tests on 27 semiconductors to which it gave under 1 eV, HSE06 missed the measured gap by 0.2 eV on average.", "The remaining notes are on the crystal's structure and ground state.", "In r²SCAN+rVV10, a gap as narrow as this crystal's is often half the real one, or less."]}, "run_times": {"this_property": ["HSE06 single point with band energies (8 atoms, 72 k-points, bands at 3 k-points): 33 s on 16 vCPUs (Intel Xeon).", "r²SCAN+rVV10 single point with independent-particle optics (8 atoms, 140 k-points, 70-point k-mesh for the optics, 98 bands, k·p interpolation between the k-points): 83 s on 4 vCPUs (Intel Xeon).", "r²SCAN+rVV10 single point with independent-particle optics (8 atoms, 140 k-points, 1 k-point for the optics, 16 empty bands): 41 s on 4 vCPUs (Intel Xeon).", "Together these used 17 vCPU-minutes."]}}